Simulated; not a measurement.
{"formula": "LaCu7Zn5", "space_group": "Imm2", "property": "relaxed structure and formation energy", "method": {"name": "r²SCAN", "program": "dft", "known_error": "On alloys and other crystals with few anions or none in our tests, it missed measured formation enthalpies by 0.05 eV per atom and volumes by 1.5% on average. Its competing phases and elements may have used any of our builds. Put on one zero, their energies agreed within 0.13 meV per atom in nine of ten, but about one magnetic run in fifty ended in another state."}, "notes": ["A learned potential took the relaxation's first steps, and DFT finished it. No distortion of lower symmetry was looked for, except any that an order of spins or orbitals brings, so the crystal may be unstable against one.", "The hull is built from a list of measured and predicted phases of these elements, in the same method. Most of those were relaxed by a learned potential and then loosely by DFT, which in a few left the potential's cell as it was.", "In our tests the cohesive energies of 22 transition metals missed by 0.4 eV per atom on average, and a compound carries its elements' errors in proportion.", "The states at the Fermi level are averaged over about 0.1 eV.", "A label such as Cu1 counts that element's sites, in the structure's order.", "The formation energy is relative to double hcp La, fcc Cu and hcp Zn.", "Our list of phases has no other structure of this formula, so none was compared."], "structure": {"cell": {"a": 4.833, "b": 8.809, "c": 8.752}, "sites": [["La", "2a", 0, 0, 0], ["Cu", "2a", 0, 0, 0.3561], ["Cu", "2a", 0, 0, 0.6375], ["Cu", "2b", 0, 0.5, 0.7314], ["Cu", "4d", 0, 0.2613, 0.4937], ["Cu", "4d", 0, 0.3587, 0.992], ["Zn", "2b", 0, 0.5, 0.2561], ["Zn", "8e", 0.2487, 0.2528, 0.744]], "relaxed_in": "r²SCAN", "before_relaxation": {"source": "a calculated one from the Alexandria database", "space_group": "Imm2", "cell": {"a": 4.963, "b": 8.866, "c": 8.777}, "sites": [["La", "2a", 0, 0, 0], ["Cu", "2a", 0, 0, 0.3543], ["Cu", "2a", 0, 0, 0.6405], ["Cu", "2b", 0, 0.5, 0.725], ["Cu", "4d", 0, 0.2674, 0.4938], ["Cu", "4d", 0, 0.3567, 0.9925], ["Zn", "2b", 0, 0.5, 0.2647], ["Zn", "8e", 0.2488, 0.2531, 0.7438]]}}, "values": {"formation_energy_eV_per_atom": -0.122, "energy_above_hull_meV_per_atom": 69, "cohesive_energy_eV_per_atom": 3.09, "band_gap_eV": 0.0, "states_at_fermi_level_per_eV_per_atom": 0.38, "unenhanced_sommerfeld_coefficient_mJ_per_K2_per_mol_of_atoms": 0.9, "density_g_per_cm3": 8.12, "volume_Å3_per_atom": 14.33, "magnetic_order": "none", "dimensions_of_bonding": 3, "is_polar": true, "nearest_neighbours_Å": {"Zn–Zn": 2.4, "Cu–Cu": 2.46, "Cu–Zn": 2.49, "La–Cu": 3.12}, "neighbours": {"La": "10 Cu at 3.12 to 3.20 Å and 10 Zn (2 at 3.22, 4 at 3.28 and 4 at 3.38 Å)", "Cu1": "9 Cu at 2.46 to 2.97 Å, 4 Zn at 2.68 Å and 1 La at 3.12 Å", "Cu2": "7 Cu (1 at 2.46, 2 at 2.62 and 4 at 3.00 Å), 6 Zn (2 at 2.63 and 4 at 2.70 Å) and 1 La at 3.17 Å", "Cu3": "4 Zn at 2.49 Å, 6 Cu (2 at 2.60, 2 at 2.65 and 2 at 2.96 Å) and 2 La at 3.15 Å [distorted icosahedron]", "Cu4": "5 Zn (4 at 2.50 and 1 at 2.96 Å), 5 Cu (4 at 2.60 to 2.64 and 1 at 2.96 Å) and 2 La at 3.20 Å [distorted icosahedron]", "Cu5": "8 Cu (4 at 2.49 to 2.64 and 4 at 2.97 to 3.00 Å), 5 Zn (1 at 2.62, 2 at 2.65 and 2 at 2.70 Å) and 1 La at 3.16 Å", "Zn1": "4 Zn at 2.54 Å, 6 Cu (2 at 2.62, 2 at 2.63 and 2 at 2.96 Å) and 2 La at 3.22 Å [distorted icosahedron]", "Zn2": "3 Zn (1 at 2.40, 1 at 2.43 and 1 at 2.54 Å), 7 Cu at 2.49 to 2.70 Å and 2 La at 3.28 and 3.38 Å [icosahedron]"}, "lowest_mixture_of_other_formulas": [{"formula": "Cu3Zn", "space_group": "I4/mmm", "share_of_atoms": 0.513, "formation_energy_eV_per_atom": -0.076, "structure_is_by_analogy": true}, {"formula": "LaCu2Zn3", "space_group": "P6/mmm", "share_of_atoms": 0.436, "formation_energy_eV_per_atom": -0.313, "structure_is_by_analogy": true}, {"formula": "LaCu2Zn9", "space_group": "I4_1/amd", "share_of_atoms": 0.051, "formation_energy_eV_per_atom": -0.292, "structure_is_from": "Alexandria"}], "energy_above_that_mixture_meV_per_atom": 69}, "notes_on_the_results": {"notes": ["No lower state came from starting with parallel spins."]}, "run_times": {"relaxation_and_ground_state": ["The learned potential PET-MAD, first guess at the structure, which DFT may not use (13 atoms): 16 s on 4 vCPUs (AMD EPYC).", "r²SCAN single point, 4 runs (13 atoms): from 26 s (45 k-points, spin-polarised) to 50 s (160 k-points, spin-polarised, light settings) on 4 vCPUs (Intel Xeon), summing to 2.4 min.", "r²SCAN single point (13 atoms, 500 k-points): 17 s on 16 vCPUs (Intel Xeon).", "r²SCAN relaxation (13 atoms, 256 k-points, 5 steps): 24 s on 16 vCPUs (AMD EPYC).", "r²SCAN single point with band energies (13 atoms, 256 k-points, bands at 228 k-points): 23 s on 16 vCPUs (AMD EPYC).", "Together these used 28 vCPU-minutes."]}}